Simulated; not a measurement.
{"material": "amorphous Ba₀.₆Hf₀.₄O₁.₄ on GaN", "family": "amorphous insulators on GaN and silicon carbide", "design": {"channel": "GaN", "host": "Ba", "guest": "Hf", "share": 0.4, "nitrogen": 0}, "what": "one periodic stack of amorphous Ba₀.₆Hf₀.₄O₁.₄ and GaN(0001), with two interfaces", "formula": "Ba24Ga120Hf16H18N120O65", "method": "Quenched from the melt with the learned potential PET-MAD, and partly relaxed in r²SCAN with the channel's inner planes held. The barriers use this stack's line-up, HSE06 edges for the channel, and dielectric-dependent PBE0 edges for the vibrating glass. The channel is two mirrored halves, whose backs are capped with hydrogen and face each other across a gap.", "check_against_measurements": {"summary": "Barriers for holes were compared with 18 photoemission values from three groups, mostly of simple oxides on GaN. A change of insulator within one group's values was 0.63 eV off, against 1.03 eV for predicting no change, but among the metal oxides alone it was hardly better than predicting no change. Barriers for electrons failed the same check (1.6 eV off, no better than no change), and oxynitrides, the interface's own dipole and the other properties are unchecked.", "properties": {"barrier for holes": {"bar": "missed, with an error in a change of 0.63 eV, where 0.5 was allowed and predicting no change gives 1.03", "least_change_taken_as_resolved": "0.65 eV"}}, "failed": {"barrier for electrons": "an error in a change of 1.63 eV, against a bar of 0.50 and 1.60 for predicting no change"}}, "known_limit": "Against 12 measured cases on GaN and SiC, ten of this method's conduction edges were within about 0.8 eV, as often high as low. MgO's was about 3 eV too low, and that of an oxide of Al and Ti 1.5 eV too high. So a change in the barrier for electrons between insulators was no better than predicting none.", "caveats": ["By our own rule, a cell is partly crystallised if its cations' strongest Bragg peak is over half a perfect crystal's. Glassy ones have 0.15 to 0.4 of it, and some lie between.", "The hybrid's gaps of these glasses can miss those of real films by about 2 eV either way. Silica's is 9.9 eV against a measured 8.9 (Afanas'ev and Stesmans, 2000), and MgO's barriers on GaN are 2.3 eV for holes and 0.1 for electrons, against a measured 1.2 and 2.8 (Supardan and colleagues, 2019)."], "quench_ps": 13.8, "partly_crystallised": false, "strongest_bragg_peak_of_the_cations": 0.212, "barriers_ev": {"electrons": 1.522, "holes": 0.559}, "r2scan_gap_at_one_k_point_ev": 1.99, "largest_force_left_ev_angstrom": 0.127, "structure_from_learned_potential": {"lattice_angstrom": [[9.567, 5.524, 0.0], [-9.567, 5.524, 0.0], [0.0, 0.0, 49.455]], "sites_fractional": [["Ga", 0.9998, 0.4996, 0.567], ["Ga", 0.1697, 0.8358, 0.5591], ["Ga", 0.0061, 0.0027, 0.5696], ["Ga", 0.1728, 0.3373, 0.5679], ["Ga", 0.3398, 0.6711, 0.5677], ["Ga", 0.3389, 0.1711, 0.5718], ["Ga", 0.5025, 0.5095, 0.5688], ["Ga", 0.6731, 0.8358, 0.569], ["Ga", 0.5115, 0.0055, 0.5683], ["Ga", 0.6737, 0.3391, 0.568], ["Ga", 0.8356, 0.6661, 0.5681], ["Ga", 0.8362, 0.1686, 0.5578], ["N", 0.1699, 0.6676, 0.5541], ["N", 0.3395, 0.004, 0.5553], ["N", 0.1712, 0.1682, 0.5558], ["N", 0.3349, 0.5039, 0.5539], ["N", 0.507, 0.8364, 0.5548], ["N", 0.503, 0.3379, 0.5563], ["N", 0.6732, 0.6713, 0.5545], ["N", 0.839, 0.0015, 0.5545], ["N", 0.6706, 0.1722, 0.5527], ["N", 0.8387, 0.5046, 0.5535], ["N", 0.0018, 0.8357, 0.5541], ["N", 0.0048, 0.3362, 0.5535], ["Ga", 0.1675, 0.6649, 0.514], ["Ga", 0.3367, 0.0038, 0.5147], ["Ga", 0.1678, 0.1668, 0.5161], ["Ga", 0.3343, 0.5005, 0.515], ["Ga", 0.5012, 0.8335, 0.5154], ["Ga", 0.4999, 0.3343, 0.5163], ["Ga", 0.6668, 0.6665, 0.5153], ["Ga", 0.8336, 0.9969, 0.5142], ["Ga", 0.6648, 0.1677, 0.5135], ["Ga", 0.8335, 0.5005, 0.5147], ["Ga", 0.9976, 0.8331, 0.5142], ["Ga", 0.0033, 0.336, 0.5137], ["N", 0.0, 0.5, 0.5019], ["N", 0.1667, 0.8333, 0.5019], ["N", 0.0, 0.0, 0.5019], ["N", 0.1667, 0.3333, 0.5019], ["N", 0.3333, 0.6667, 0.5019], ["N", 0.3333, 0.1667, 0.5019], ["N", 0.5, 0.5, 0.5019], ["N", 0.6667, 0.8333, 0.5019], ["N", 0.5, 0.0, 0.5019], ["N", 0.6667, 0.3333, 0.5019], ["N", 0.8333, 0.6667, 0.5019], ["N", 0.8333, 0.1667, 0.5019], ["Ga", 0.0, 0.5, 0.4623], ["Ga", 0.1667, 0.8333, 0.4623], ["Ga", 0.0, 0.0, 0.4623], ["Ga", 0.1667, 0.3333, 0.4623], ["Ga", 0.3333, 0.6667, 0.4623], ["Ga", 0.3333, 0.1667, 0.4623], ["Ga", 0.5, 0.5, 0.4623], ["Ga", 0.6667, 0.8333, 0.4623], ["Ga", 0.5, 0.0, 0.4623], ["Ga", 0.6667, 0.3333, 0.4623], ["Ga", 0.8333, 0.6667, 0.4623], ["Ga", 0.8333, 0.1667, 0.4623], ["N", 0.1667, 0.6667, 0.4494], ["N", 0.3333, 1.0, 0.4494], ["N", 0.1667, 0.1667, 0.4494], ["N", 0.3333, 0.5, 0.4494], ["N", 0.5, 0.8333, 0.4494], ["N", 0.5, 0.3333, 0.4494], ["N", 0.6667, 0.6667, 0.4494], ["N", 0.8333, 1.0, 0.4494], ["N", 0.6667, 0.1667, 0.4494], ["N", 0.8333, 0.5, 0.4494], ["N", 0.0, 0.8333, 0.4494], ["N", 1.0, 0.3333, 0.4494], ["Ga", 0.1667, 0.6667, 0.4098], ["Ga", 0.3333, 1.0, 0.4098], ["Ga", 0.1667, 0.1667, 0.4098], ["Ga", 0.3333, 0.5, 0.4098], ["Ga", 0.5, 0.8333, 0.4098], ["Ga", 0.5, 0.3333, 0.4098], ["Ga", 0.6667, 0.6667, 0.4098], ["Ga", 0.8333, 1.0, 0.4098], ["Ga", 0.6667, 0.1667, 0.4098], ["Ga", 0.8333, 0.5, 0.4098], ["Ga", 0.0, 0.8333, 0.4098], ["Ga", 1.0, 0.3333, 0.4098], ["N", 0.0, 0.5, 0.3968], ["N", 0.1667, 0.8333, 0.3968], ["N", 0.0, 0.0, 0.3968], ["N", 0.1667, 0.3333, 0.3968], ["N", 0.3333, 0.6667, 0.3968], ["N", 0.3333, 0.1667, 0.3968], ["N", 0.5, 0.5, 0.3968], ["N", 0.6667, 0.8333, 0.3968], ["N", 0.5, 0.0, 0.3968], ["N", 0.6667, 0.3333, 0.3968], ["N", 0.8333, 0.6667, 0.3968], ["N", 0.8333, 0.1667, 0.3968], ["Ga", 0.0, 0.5, 0.3573], ["Ga", 0.1667, 0.8333, 0.3573], ["Ga", 0.0, 0.0, 0.3573], ["Ga", 0.1667, 0.3333, 0.3573], ["Ga", 0.3333, 0.6667, 0.3573], ["Ga", 0.3333, 0.1667, 0.3573], ["Ga", 0.5, 0.5, 0.3573], ["Ga", 0.6667, 0.8333, 0.3573], ["Ga", 0.5, 0.0, 0.3573], ["Ga", 0.6667, 0.3333, 0.3573], ["Ga", 0.8333, 0.6667, 0.3573], ["Ga", 0.8333, 0.1667, 0.3573], ["N", 0.1667, 0.6667, 0.3443], ["N", 0.3333, 1.0, 0.3443], ["N", 0.1667, 0.1667, 0.3443], ["N", 0.3333, 0.5, 0.3443], ["N", 0.5, 0.8333, 0.3443], ["N", 0.5, 0.3333, 0.3443], ["N", 0.6667, 0.6667, 0.3443], ["N", 0.8333, 1.0, 0.3443], ["N", 0.6667, 0.1667, 0.3443], ["N", 0.8333, 0.5, 0.3443], ["N", 0.0, 0.8333, 0.3443], ["N", 1.0, 0.3333, 0.3443], ["H", 0.3333, 1.0, 0.3237], ["H", 0.1667, 0.1667, 0.3237], ["H", 0.3333, 0.5, 0.3237], ["H", 0.5, 0.8333, 0.3237], ["H", 0.6667, 0.6667, 0.3237], ["H", 0.6667, 0.1667, 0.3237], ["H", 0.8333, 0.5, 0.3237], ["H", 0.0, 0.8333, 0.3237], ["H", 1.0, 0.3333, 0.3237], ["Ga", 0.9865, 0.4889, 0.9998], ["Ga", 0.1638, 0.8453, 0.002], ["Ga", 0.0158, 0.9981, 0.0008], ["Ga", 0.1645, 0.3342, 0.9985], ["Ga", 0.328, 0.6816, 0.9952], ["Ga", 0.3174, 0.1457, 0.0019], ["Ga", 0.4889, 0.4957, 0.0005], ["Ga", 0.666, 0.8321, 0.9981], ["Ga", 0.5033, 0.0159, 0.0015], ["Ga", 0.6445, 0.3065, 0.9996], ["Ga", 0.824, 0.6574, 0.0001], ["Ga", 0.8345, 0.163, 0.0012], ["N", 0.1551, 0.6672, 0.011], ["N", 0.3339, 0.9944, 0.0161], ["N", 0.1664, 0.1725, 0.0141], ["N", 0.327, 0.5084, 0.0107], ["N", 0.5015, 0.8411, 0.0106], ["N", 0.4864, 0.3248, 0.012], ["N", 0.6591, 0.6623, 0.0125], ["N", 0.8397, 0.9946, 0.011], ["N", 0.6734, 0.165, 0.0158], ["N", 0.8154, 0.4856, 0.0115], ["N", 0.988, 0.8219, 0.0141], ["N", 0.0, 0.3314, 0.0135], ["Ga", 0.1657, 0.6664, 0.0514], ["Ga", 0.3339, 0.9993, 0.0544], ["Ga", 0.1665, 0.1683, 0.0531], ["Ga", 0.3316, 0.5015, 0.0513], ["Ga", 0.5, 0.8339, 0.0512], ["Ga", 0.4988, 0.3327, 0.0522], ["Ga", 0.666, 0.6666, 0.0522], ["Ga", 0.8339, 0.9988, 0.0517], ["Ga", 0.6679, 0.1668, 0.0539], ["Ga", 0.831, 0.4978, 0.0518], ["Ga", 0.9982, 0.8317, 0.0533], ["Ga", 0.0004, 0.3331, 0.0525], ["N", 0.0, 0.5, 0.0655], ["N", 0.1667, 0.8333, 0.0655], ["N", 0.0, 0.0, 0.0655], ["N", 0.1667, 0.3333, 0.0655], ["N", 0.3333, 0.6667, 0.0655], ["N", 0.3333, 0.1667, 0.0655], ["N", 0.5, 0.5, 0.0655], ["N", 0.6667, 0.8333, 0.0655], ["N", 0.5, 0.0, 0.0655], ["N", 0.6667, 0.3333, 0.0655], ["N", 0.8333, 0.6667, 0.0655], ["N", 0.8333, 0.1667, 0.0655], ["Ga", 0.0, 0.5, 0.105], ["Ga", 0.1667, 0.8333, 0.105], ["Ga", 0.0, 0.0, 0.105], ["Ga", 0.1667, 0.3333, 0.105], ["Ga", 0.3333, 0.6667, 0.105], ["Ga", 0.3333, 0.1667, 0.105], ["Ga", 0.5, 0.5, 0.105], ["Ga", 0.6667, 0.8333, 0.105], ["Ga", 0.5, 0.0, 0.105], ["Ga", 0.6667, 0.3333, 0.105], ["Ga", 0.8333, 0.6667, 0.105], ["Ga", 0.8333, 0.1667, 0.105], ["N", 0.1667, 0.6667, 0.118], ["N", 0.3333, 1.0, 0.118], ["N", 0.1667, 0.1667, 0.118], ["N", 0.3333, 0.5, 0.118], ["N", 0.5, 0.8333, 0.118], ["N", 0.5, 0.3333, 0.118], ["N", 0.6667, 0.6667, 0.118], ["N", 0.8333, 1.0, 0.118], ["N", 0.6667, 0.1667, 0.118], ["N", 0.8333, 0.5, 0.118], ["N", 0.0, 0.8333, 0.118], ["N", 1.0, 0.3333, 0.118], ["Ga", 0.1667, 0.6667, 0.1575], ["Ga", 0.3333, 1.0, 0.1575], ["Ga", 0.1667, 0.1667, 0.1575], ["Ga", 0.3333, 0.5, 0.1575], ["Ga", 0.5, 0.8333, 0.1575], ["Ga", 0.5, 0.3333, 0.1575], ["Ga", 0.6667, 0.6667, 0.1575], ["Ga", 0.8333, 1.0, 0.1575], ["Ga", 0.6667, 0.1667, 0.1575], ["Ga", 0.8333, 0.5, 0.1575], ["Ga", 0.0, 0.8333, 0.1575], ["Ga", 1.0, 0.3333, 0.1575], ["N", 0.0, 0.5, 0.1705], ["N", 0.1667, 0.8333, 0.1705], ["N", 0.0, 0.0, 0.1705], ["N", 0.1667, 0.3333, 0.1705], ["N", 0.3333, 0.6667, 0.1705], ["N", 0.3333, 0.1667, 0.1705], ["N", 0.5, 0.5, 0.1705], ["N", 0.6667, 0.8333, 0.1705], ["N", 0.5, 0.0, 0.1705], ["N", 0.6667, 0.3333, 0.1705], ["N", 0.8333, 0.6667, 0.1705], ["N", 0.8333, 0.1667, 0.1705], ["Ga", 0.0, 0.5, 0.2101], ["Ga", 0.1667, 0.8333, 0.2101], ["Ga", 0.0, 0.0, 0.2101], ["Ga", 0.1667, 0.3333, 0.2101], ["Ga", 0.3333, 0.6667, 0.2101], ["Ga", 0.3333, 0.1667, 0.2101], ["Ga", 0.5, 0.5, 0.2101], ["Ga", 0.6667, 0.8333, 0.2101], ["Ga", 0.5, 0.0, 0.2101], ["Ga", 0.6667, 0.3333, 0.2101], ["Ga", 0.8333, 0.6667, 0.2101], ["Ga", 0.8333, 0.1667, 0.2101], ["N", 0.1667, 0.6667, 0.223], ["N", 0.3333, 1.0, 0.223], ["N", 0.1667, 0.1667, 0.223], ["N", 0.3333, 0.5, 0.223], ["N", 0.5, 0.8333, 0.223], ["N", 0.5, 0.3333, 0.223], ["N", 0.6667, 0.6667, 0.223], ["N", 0.8333, 1.0, 0.223], ["N", 0.6667, 0.1667, 0.223], ["N", 0.8333, 0.5, 0.223], ["N", 0.0, 0.8333, 0.223], ["N", 1.0, 0.3333, 0.223], ["H", 0.3333, 1.0, 0.2436], ["H", 0.1667, 0.1667, 0.2436], ["H", 0.3333, 0.5, 0.2436], ["H", 0.5, 0.8333, 0.2436], ["H", 0.6667, 0.6667, 0.2436], ["H", 0.6667, 0.1667, 0.2436], ["H", 0.8333, 0.5, 0.2436], ["H", 0.0, 0.8333, 0.2436], ["H", 1.0, 0.3333, 0.2436], ["Hf", 0.0827, 0.3715, 0.6936], ["O", 0.0461, 0.8321, 0.9017], ["O", 0.529, 0.8754, 0.6522], ["Ba", 0.5554, 0.3922, 0.6331], ["O", 0.8442, 0.3652, 0.8442], ["O", 0.3387, 0.6842, 0.605], ["O", 0.6538, 0.5486, 0.7471], ["O", 0.2768, 0.789, 0.8828], ["O", 0.5456, 0.03, 0.6036], ["O", 0.6977, 0.8884, 0.7923], ["Hf", 0.3285, 0.4635, 0.8287], ["Ba", 0.7237, 0.9751, 0.6914], ["O", 0.8075, 0.4239, 0.655], ["O", 0.2272, 0.3296, 0.7038], ["Hf", 0.2273, 0.9433, 0.8833], ["O", 0.0849, 0.4625, 0.9151], ["Ba", 0.3509, 0.7799, 0.6933], ["Ba", 0.4994, 0.538, 0.697], ["O", 0.8538, 0.6696, 0.6051], ["O", 0.659, 0.6938, 0.6524], ["O", 0.9934, 0.9791, 0.6061], ["O", 0.338, 0.1612, 0.6084], ["Ba", 0.3345, 0.6408, 0.9155], ["O", 0.8866, 0.1677, 0.9118], ["Hf", 0.9334, 0.5804, 0.6327], ["Ba", 0.1537, 0.1719, 0.6404], ["O", 0.8025, 0.4597, 0.782], ["O", 0.2992, 0.7979, 0.7444], ["O", 0.1626, 0.2669, 0.8338], ["Ba", 0.926, 0.63, 0.832], ["O", 0.3512, 0.5659, 0.6534], ["O", 0.4921, 0.4904, 0.9627], ["Ba", 0.2722, 0.9533, 0.7799], ["O", 0.4996, 0.6626, 0.8234], ["O", 0.4016, 0.08, 0.9018], ["Hf", 0.1227, 0.0725, 0.8361], ["O", 0.0561, 0.3487, 0.6537], ["O", 0.9496, 0.6307, 0.7303], ["Ba", 0.5052, 0.6602, 0.7664], ["O", 0.1552, 0.4809, 0.7624], ["Ba", 0.8943, 0.9442, 0.8942], ["O", 0.1253, 0.5555, 0.7074], ["Hf", 0.846, 0.642, 0.7639], ["O", 0.6561, 0.8103, 0.9605], ["Hf", 0.698, 0.8138, 0.83], ["Hf", 0.1224, 0.6257, 0.7477], ["Ba", 0.5412, 0.3252, 0.7799], ["O", 0.5541, 0.7714, 0.719], ["O", 0.5324, 0.0921, 0.8], ["Hf", 0.6537, 0.6397, 0.9446], ["O", 0.3987, 0.476, 0.8688], ["O", 0.5183, 0.3176, 0.6864], ["Ba", 0.3786, 0.2371, 0.9352], ["O", 0.8156, 0.1584, 0.9646], ["O", 0.9174, 0.127, 0.7717], ["Ba", 0.0166, 0.8558, 0.6998], ["O", 0.5705, 0.1005, 0.7121], ["O", 0.9166, 0.9752, 0.6609], ["O", 0.713, 0.3529, 0.6034], ["O", 0.0133, 0.4973, 0.6037], ["Ba", 0.7725, 0.1945, 0.6283], ["Ba", 0.0554, 0.6814, 0.9383], ["Ba", 0.967, 0.3602, 0.7985], ["O", 0.9172, 0.964, 0.8337], ["Hf", 0.4197, 0.1402, 0.706], ["O", 0.8165, 0.7349, 0.7988], ["O", 0.1324, 0.6506, 0.6452], ["O", 0.8995, 0.2396, 0.7074], ["O", 0.9603, 0.4518, 0.9636], ["Ba", 0.1814, 0.2601, 0.7556], ["O", 0.1455, 0.0838, 0.8765], ["Ba", 0.6167, 0.0169, 0.9357], ["Ba", 0.0235, 0.3374, 0.8712], ["O", 0.9433, 0.7413, 0.6537], ["O", 0.5248, 0.155, 0.9725], ["Ba", 0.655, 0.0494, 0.7605], ["O", 0.317, 0.7336, 0.9603], ["Hf", 0.5899, 0.5752, 0.8827], ["O", 0.8267, 0.6679, 0.962], ["O", 0.1993, 0.5355, 0.8295], ["Ba", 0.3288, 0.9244, 0.6304], ["Ba", 0.78, 0.395, 0.7054], ["O", 0.6155, 0.7214, 0.9084], ["O", 0.3766, 0.4133, 0.7933], ["Ba", 0.6188, 0.1517, 0.8485], ["Hf", 0.9865, 0.3071, 0.9427], ["O", 0.1662, 0.3527, 0.6043], ["O", 0.9197, 0.8614, 0.75], ["O", 0.6956, 0.8431, 0.6061], ["Hf", 0.1838, 0.5121, 0.6285], ["O", 0.1685, 0.9962, 0.9765], ["O", 0.2771, 0.9918, 0.6827], ["O", 0.6189, 0.4847, 0.9139], ["O", 0.5023, 0.5495, 0.6043], ["Hf", 0.8479, 0.8282, 0.6324], ["Hf", 0.9088, 0.9503, 0.7836], ["O", 0.0595, 0.6931, 0.7811], ["O", 0.3553, 0.1568, 0.7424], ["O", 0.1153, 0.0484, 0.7941], ["O", 0.1437, 0.3013, 0.9612], ["Hf", 0.5175, 0.7163, 0.6303], ["Ba", 0.3655, 0.7965, 0.8365], ["O", 0.6433, 0.9241, 0.8524], ["O", 0.7382, 0.6838, 0.8565], ["O", 0.2231, 0.9527, 0.8406]]}, "structure_after_r2scan": {"lattice_angstrom": [[9.567, 5.524, 0.0], [-9.567, 5.524, 0.0], [0.0, 0.0, 49.455]], "sites_fractional": [["Ga", 0.0005, 0.5011, 0.5671], ["Ga", 0.1696, 0.8357, 0.5594], ["Ga", 0.0061, 0.0029, 0.5695], ["Ga", 0.1731, 0.3375, 0.568], ["Ga", 0.3404, 0.6713, 0.568], ["Ga", 0.3388, 0.1712, 0.5719], ["Ga", 0.5029, 0.51, 0.5691], ["Ga", 0.6727, 0.8356, 0.5691], ["Ga", 0.5108, 0.0046, 0.5689], ["Ga", 0.6745, 0.3377, 0.5686], ["Ga", 0.835, 0.6652, 0.5684], ["Ga", 0.8362, 0.1689, 0.5587], ["N", 0.171, 0.6681, 0.5541], ["N", 0.3396, 0.004, 0.5554], ["N", 0.1714, 0.1685, 0.5557], ["N", 0.3355, 0.5043, 0.554], ["N", 0.5072, 0.8364, 0.5548], ["N", 0.5042, 0.3385, 0.5566], ["N", 0.6736, 0.6718, 0.5546], ["N", 0.839, 0.0018, 0.5546], ["N", 0.6701, 0.1708, 0.5529], ["N", 0.8386, 0.5041, 0.5537], ["N", 0.0013, 0.8351, 0.5543], ["N", 0.0047, 0.3368, 0.5538], ["Ga", 0.1677, 0.665, 0.5143], ["Ga", 0.3368, 0.0038, 0.515], ["Ga", 0.168, 0.167, 0.5162], ["Ga", 0.3344, 0.5007, 0.5152], ["Ga", 0.5013, 0.8336, 0.5156], ["Ga", 0.5002, 0.3346, 0.5166], ["Ga", 0.6669, 0.6666, 0.5156], ["Ga", 0.8335, 0.9972, 0.5145], ["Ga", 0.6649, 0.1676, 0.5139], ["Ga", 0.8333, 0.5005, 0.515], ["Ga", 0.9974, 0.833, 0.5145], ["Ga", 0.0031, 0.3359, 0.5141], ["N", 0.0, 0.5, 0.5019], ["N", 0.1667, 0.8333, 0.5019], ["N", 0.0, 0.0, 0.5019], ["N", 0.1667, 0.3333, 0.5019], ["N", 0.3333, 0.6667, 0.5019], ["N", 0.3333, 0.1667, 0.5019], ["N", 0.5, 0.5, 0.5019], ["N", 0.6667, 0.8333, 0.5019], ["N", 0.5, 0.0, 0.5019], ["N", 0.6667, 0.3333, 0.5019], ["N", 0.8333, 0.6667, 0.5019], ["N", 0.8333, 0.1667, 0.5019], ["Ga", 0.0, 0.5, 0.4623], ["Ga", 0.1667, 0.8333, 0.4623], ["Ga", 0.0, 0.0, 0.4623], ["Ga", 0.1667, 0.3333, 0.4623], ["Ga", 0.3333, 0.6667, 0.4623], ["Ga", 0.3333, 0.1667, 0.4623], ["Ga", 0.5, 0.5, 0.4623], ["Ga", 0.6667, 0.8333, 0.4623], ["Ga", 0.5, 0.0, 0.4623], ["Ga", 0.6667, 0.3333, 0.4623], ["Ga", 0.8333, 0.6667, 0.4623], ["Ga", 0.8333, 0.1667, 0.4623], ["N", 0.1667, 0.6667, 0.4494], ["N", 0.3333, 1.0, 0.4494], ["N", 0.1667, 0.1667, 0.4494], ["N", 0.3333, 0.5, 0.4494], ["N", 0.5, 0.8333, 0.4494], ["N", 0.5, 0.3333, 0.4494], ["N", 0.6667, 0.6667, 0.4494], ["N", 0.8333, 1.0, 0.4494], ["N", 0.6667, 0.1667, 0.4494], ["N", 0.8333, 0.5, 0.4494], ["N", 0.0, 0.8333, 0.4494], ["N", 1.0, 0.3333, 0.4494], ["Ga", 0.1667, 0.6667, 0.4098], ["Ga", 0.3333, 1.0, 0.4098], ["Ga", 0.1667, 0.1667, 0.4098], ["Ga", 0.3333, 0.5, 0.4098], ["Ga", 0.5, 0.8333, 0.4098], ["Ga", 0.5, 0.3333, 0.4098], ["Ga", 0.6667, 0.6667, 0.4098], ["Ga", 0.8333, 1.0, 0.4098], ["Ga", 0.6667, 0.1667, 0.4098], ["Ga", 0.8333, 0.5, 0.4098], ["Ga", 0.0, 0.8333, 0.4098], ["Ga", 1.0, 0.3333, 0.4098], ["N", 0.0, 0.5, 0.3968], ["N", 0.1667, 0.8333, 0.3968], ["N", 0.0, 0.0, 0.3968], ["N", 0.1667, 0.3333, 0.3968], ["N", 0.3333, 0.6667, 0.3968], ["N", 0.3333, 0.1667, 0.3968], ["N", 0.5, 0.5, 0.3968], ["N", 0.6667, 0.8333, 0.3968], ["N", 0.5, 0.0, 0.3968], ["N", 0.6667, 0.3333, 0.3968], ["N", 0.8333, 0.6667, 0.3968], ["N", 0.8333, 0.1667, 0.3968], ["Ga", 0.0, 0.5, 0.3573], ["Ga", 0.1667, 0.8333, 0.3573], ["Ga", 0.0, 0.0, 0.3573], ["Ga", 0.1667, 0.3333, 0.3573], ["Ga", 0.3333, 0.6667, 0.3573], ["Ga", 0.3333, 0.1667, 0.3573], ["Ga", 0.5, 0.5, 0.3573], ["Ga", 0.6667, 0.8333, 0.3573], ["Ga", 0.5, 0.0, 0.3573], ["Ga", 0.6667, 0.3333, 0.3573], ["Ga", 0.8333, 0.6667, 0.3573], ["Ga", 0.8333, 0.1667, 0.3573], ["N", 0.1667, 0.6667, 0.3443], ["N", 0.3333, 1.0, 0.3443], ["N", 0.1667, 0.1667, 0.3443], ["N", 0.3333, 0.5, 0.3443], ["N", 0.5, 0.8333, 0.3443], ["N", 0.5, 0.3333, 0.3443], ["N", 0.6667, 0.6667, 0.3443], ["N", 0.8333, 1.0, 0.3443], ["N", 0.6667, 0.1667, 0.3443], ["N", 0.8333, 0.5, 0.3443], ["N", 0.0, 0.8333, 0.3443], ["N", 1.0, 0.3333, 0.3443], ["H", 0.3333, 1.0, 0.3237], ["H", 0.1667, 0.1667, 0.3237], ["H", 0.3333, 0.5, 0.3237], ["H", 0.5, 0.8333, 0.3237], ["H", 0.6667, 0.6667, 0.3237], ["H", 0.6667, 0.1667, 0.3237], ["H", 0.8333, 0.5, 0.3237], ["H", 0.0, 0.8333, 0.3237], ["H", 1.0, 0.3333, 0.3237], ["Ga", 0.9868, 0.4888, 0.9997], ["Ga", 0.1639, 0.8453, 0.0015], ["Ga", 0.0156, 0.9983, 0.0005], ["Ga", 0.1627, 0.3322, 0.9985], ["Ga", 0.3278, 0.6797, 0.9944], ["Ga", 0.3177, 0.1454, 0.0016], ["Ga", 0.4888, 0.4945, 0.0007], ["Ga", 0.6663, 0.8308, 0.998], ["Ga", 0.5022, 0.015, 0.0014], ["Ga", 0.6452, 0.3065, 0.9995], ["Ga", 0.823, 0.6565, 0.9998], ["Ga", 0.834, 0.1627, 0.0016], ["N", 0.1559, 0.6673, 0.0106], ["N", 0.3331, 0.9938, 0.0161], ["N", 0.1664, 0.1716, 0.0142], ["N", 0.3263, 0.5069, 0.0106], ["N", 0.5011, 0.8401, 0.0103], ["N", 0.4869, 0.3239, 0.0121], ["N", 0.6589, 0.6614, 0.0127], ["N", 0.8394, 0.9939, 0.0113], ["N", 0.6722, 0.1644, 0.0159], ["N", 0.8161, 0.4857, 0.0116], ["N", 0.9881, 0.8218, 0.0138], ["N", 0.9997, 0.3314, 0.0137], ["Ga", 0.1657, 0.6666, 0.0511], ["Ga", 0.3338, 0.9993, 0.0543], ["Ga", 0.1665, 0.1683, 0.053], ["Ga", 0.3313, 0.5015, 0.051], ["Ga", 0.4998, 0.834, 0.0509], ["Ga", 0.4987, 0.3325, 0.0521], ["Ga", 0.666, 0.6665, 0.0521], ["Ga", 0.834, 0.9985, 0.0516], ["Ga", 0.6677, 0.1669, 0.0539], ["Ga", 0.8308, 0.4977, 0.0516], ["Ga", 0.9981, 0.8316, 0.053], ["Ga", 0.0005, 0.3332, 0.0525], ["N", 0.0, 0.5, 0.0655], ["N", 0.1667, 0.8333, 0.0655], ["N", 0.0, 0.0, 0.0655], ["N", 0.1667, 0.3333, 0.0655], ["N", 0.3333, 0.6667, 0.0655], ["N", 0.3333, 0.1667, 0.0655], ["N", 0.5, 0.5, 0.0655], ["N", 0.6667, 0.8333, 0.0655], ["N", 0.5, 0.0, 0.0655], ["N", 0.6667, 0.3333, 0.0655], ["N", 0.8333, 0.6667, 0.0655], ["N", 0.8333, 0.1667, 0.0655], ["Ga", 0.0, 0.5, 0.105], ["Ga", 0.1667, 0.8333, 0.105], ["Ga", 0.0, 0.0, 0.105], ["Ga", 0.1667, 0.3333, 0.105], ["Ga", 0.3333, 0.6667, 0.105], ["Ga", 0.3333, 0.1667, 0.105], ["Ga", 0.5, 0.5, 0.105], ["Ga", 0.6667, 0.8333, 0.105], ["Ga", 0.5, 0.0, 0.105], ["Ga", 0.6667, 0.3333, 0.105], ["Ga", 0.8333, 0.6667, 0.105], ["Ga", 0.8333, 0.1667, 0.105], ["N", 0.1667, 0.6667, 0.118], ["N", 0.3333, 1.0, 0.118], ["N", 0.1667, 0.1667, 0.118], ["N", 0.3333, 0.5, 0.118], ["N", 0.5, 0.8333, 0.118], ["N", 0.5, 0.3333, 0.118], ["N", 0.6667, 0.6667, 0.118], ["N", 0.8333, 1.0, 0.118], ["N", 0.6667, 0.1667, 0.118], ["N", 0.8333, 0.5, 0.118], ["N", 0.0, 0.8333, 0.118], ["N", 1.0, 0.3333, 0.118], ["Ga", 0.1667, 0.6667, 0.1575], ["Ga", 0.3333, 1.0, 0.1575], ["Ga", 0.1667, 0.1667, 0.1575], ["Ga", 0.3333, 0.5, 0.1575], ["Ga", 0.5, 0.8333, 0.1575], ["Ga", 0.5, 0.3333, 0.1575], ["Ga", 0.6667, 0.6667, 0.1575], ["Ga", 0.8333, 1.0, 0.1575], ["Ga", 0.6667, 0.1667, 0.1575], ["Ga", 0.8333, 0.5, 0.1575], ["Ga", 0.0, 0.8333, 0.1575], ["Ga", 1.0, 0.3333, 0.1575], ["N", 0.0, 0.5, 0.1705], ["N", 0.1667, 0.8333, 0.1705], ["N", 0.0, 0.0, 0.1705], ["N", 0.1667, 0.3333, 0.1705], ["N", 0.3333, 0.6667, 0.1705], ["N", 0.3333, 0.1667, 0.1705], ["N", 0.5, 0.5, 0.1705], ["N", 0.6667, 0.8333, 0.1705], ["N", 0.5, 0.0, 0.1705], ["N", 0.6667, 0.3333, 0.1705], ["N", 0.8333, 0.6667, 0.1705], ["N", 0.8333, 0.1667, 0.1705], ["Ga", 0.0, 0.5, 0.2101], ["Ga", 0.1667, 0.8333, 0.2101], ["Ga", 0.0, 0.0, 0.2101], ["Ga", 0.1667, 0.3333, 0.2101], ["Ga", 0.3333, 0.6667, 0.2101], ["Ga", 0.3333, 0.1667, 0.2101], ["Ga", 0.5, 0.5, 0.2101], ["Ga", 0.6667, 0.8333, 0.2101], ["Ga", 0.5, 0.0, 0.2101], ["Ga", 0.6667, 0.3333, 0.2101], ["Ga", 0.8333, 0.6667, 0.2101], ["Ga", 0.8333, 0.1667, 0.2101], ["N", 0.1667, 0.6667, 0.223], ["N", 0.3333, 1.0, 0.223], ["N", 0.1667, 0.1667, 0.223], ["N", 0.3333, 0.5, 0.223], ["N", 0.5, 0.8333, 0.223], ["N", 0.5, 0.3333, 0.223], ["N", 0.6667, 0.6667, 0.223], ["N", 0.8333, 1.0, 0.223], ["N", 0.6667, 0.1667, 0.223], ["N", 0.8333, 0.5, 0.223], ["N", 0.0, 0.8333, 0.223], ["N", 1.0, 0.3333, 0.223], ["H", 0.3333, 1.0, 0.2436], ["H", 0.1667, 0.1667, 0.2436], ["H", 0.3333, 0.5, 0.2436], ["H", 0.5, 0.8333, 0.2436], ["H", 0.6667, 0.6667, 0.2436], ["H", 0.6667, 0.1667, 0.2436], ["H", 0.8333, 0.5, 0.2436], ["H", 0.0, 0.8333, 0.2436], ["H", 1.0, 0.3333, 0.2436], ["Hf", 0.0756, 0.368, 0.6924], ["O", 0.0291, 0.8368, 0.9035], ["O", 0.5279, 0.8744, 0.6535], ["Ba", 0.5592, 0.3945, 0.6328], ["O", 0.8094, 0.3508, 0.8433], ["O", 0.3402, 0.6867, 0.6052], ["O", 0.6388, 0.5351, 0.7448], ["O", 0.2468, 0.7857, 0.8815], ["O", 0.5423, 0.026, 0.6042], ["O", 0.6645, 0.8707, 0.792], ["Hf", 0.3022, 0.4483, 0.8297], ["Ba", 0.7226, 0.9677, 0.6936], ["O", 0.8098, 0.4319, 0.6561], ["O", 0.2096, 0.3122, 0.7026], ["Hf", 0.1997, 0.9416, 0.8812], ["O", 0.0766, 0.4567, 0.9146], ["Ba", 0.3435, 0.7792, 0.6944], ["Ba", 0.4909, 0.5344, 0.6971], ["O", 0.8492, 0.6654, 0.6055], ["O", 0.6606, 0.6947, 0.6527], ["O", 0.9938, 0.9804, 0.6059], ["O", 0.3378, 0.1606, 0.6084], ["Ba", 0.3232, 0.6472, 0.9113], ["O", 0.8695, 0.162, 0.9125], ["Hf", 0.9379, 0.5846, 0.6335], ["Ba", 0.1543, 0.1726, 0.6411], ["O", 0.7875, 0.4491, 0.7798], ["O", 0.2949, 0.7891, 0.748], ["O", 0.1256, 0.2554, 0.8323], ["Ba", 0.9006, 0.6165, 0.8296], ["O", 0.3515, 0.5639, 0.6532], ["O", 0.4916, 0.4853, 0.9631], ["Ba", 0.2414, 0.9489, 0.7796], ["O", 0.4662, 0.6489, 0.8229], ["O", 0.3807, 0.0845, 0.8972], ["Hf", 0.0852, 0.0603, 0.8342], ["O", 0.0522, 0.3476, 0.6524], ["O", 0.9459, 0.6276, 0.7298], ["Ba", 0.4783, 0.6377, 0.767], ["O", 0.142, 0.4744, 0.7662], ["Ba", 0.8693, 0.9353, 0.893], ["O", 0.1283, 0.5474, 0.7101], ["Hf", 0.8291, 0.6322, 0.7619], ["O", 0.6592, 0.8074, 0.9607], ["Hf", 0.6651, 0.8008, 0.8297], ["Hf", 0.1144, 0.6191, 0.7494], ["Ba", 0.5259, 0.3134, 0.7799], ["O", 0.5393, 0.7655, 0.7203], ["O", 0.4952, 0.0745, 0.8007], ["Hf", 0.6483, 0.6329, 0.944], ["O", 0.3828, 0.4574, 0.8686], ["O", 0.5102, 0.315, 0.6854], ["Ba", 0.3757, 0.2297, 0.9346], ["O", 0.8136, 0.1558, 0.9653], ["O", 0.8798, 0.1073, 0.7686], ["Ba", 0.0117, 0.853, 0.6995], ["O", 0.5539, 0.0958, 0.7123], ["O", 0.9107, 0.977, 0.6604], ["O", 0.715, 0.3454, 0.6038], ["O", 0.0208, 0.5103, 0.6037], ["Ba", 0.7629, 0.1846, 0.6314], ["Ba", 0.0453, 0.6745, 0.9362], ["Ba", 0.9344, 0.336, 0.7983], ["O", 0.881, 0.9527, 0.8332], ["Hf", 0.407, 0.1396, 0.7054], ["O", 0.7888, 0.7189, 0.7963], ["O", 0.1335, 0.6468, 0.6473], ["O", 0.8901, 0.2366, 0.7045], ["O", 0.9584, 0.4493, 0.9637], ["Ba", 0.1564, 0.2493, 0.7554], ["O", 0.1131, 0.0759, 0.8745], ["Ba", 0.6187, 0.0097, 0.9361], ["Ba", 0.9938, 0.3282, 0.8703], ["O", 0.9573, 0.7551, 0.6522], ["O", 0.523, 0.1527, 0.9726], ["Ba", 0.6024, 0.0158, 0.7599], ["O", 0.3175, 0.7287, 0.9593], ["Hf", 0.5741, 0.5615, 0.8825], ["O", 0.8203, 0.6594, 0.9619], ["O", 0.1725, 0.521, 0.8329], ["Ba", 0.3233, 0.923, 0.6307], ["Ba", 0.7679, 0.3865, 0.7066], ["O", 0.5952, 0.7064, 0.9083], ["O", 0.3559, 0.393, 0.7953], ["Ba", 0.5828, 0.1336, 0.8494], ["Hf", 0.9814, 0.3039, 0.9425], ["O", 0.1673, 0.3529, 0.6042], ["O", 0.8974, 0.8497, 0.748], ["O", 0.6942, 0.8452, 0.6062], ["Hf", 0.1847, 0.5125, 0.6284], ["O", 0.1699, 0.9981, 0.9763], ["O", 0.2697, 0.9884, 0.6821], ["O", 0.6173, 0.48, 0.9136], ["O", 0.503, 0.5507, 0.6045], ["Hf", 0.8486, 0.8307, 0.6321], ["Hf", 0.8739, 0.9338, 0.7813], ["O", 0.0428, 0.687, 0.7813], ["O", 0.3373, 0.1509, 0.7415], ["O", 0.0784, 0.0378, 0.7925], ["O", 0.1373, 0.2959, 0.9614], ["Hf", 0.5182, 0.7183, 0.6309], ["Ba", 0.3277, 0.7822, 0.8337], ["O", 0.6079, 0.9052, 0.853], ["O", 0.7145, 0.6745, 0.8557], ["O", 0.1825, 0.9376, 0.8389]]}, "definitions": "The barrier for holes is the channel's valence edge less the insulator's, and that for electrons is the insulator's conduction edge less the channel's. By our own rule, the glass's valence edge passes over one filled level for every 20 anions, which in oxides usually puts it 0.2 to 0.7 eV under the highest, and with nitrogen can put it further. Its conduction edge passes over up to as many empty levels that are spread over fewer than ten atoms.", "run_times": ["r²SCAN and HSE06 on the channel's crystal (4 atoms): 11 s on 16 vCPUs (Intel Xeon).", "melt, quench and vibrations of the glass with PET-MAD, 6 runs (96 atoms): 1,616 to 1,726 s each on 4 vCPUs (AMD EPYC).", "r²SCAN relaxation of the glass in the DFT code, 6 runs (96 atoms): 256 to 1,363 s each on 16 vCPUs (AMD EPYC, Intel Xeon).", "levels of the glass in the DFT code, once with HSE06 and twice with dielectric-dependent PBE0, 6 runs (96 atoms): 517 to 951 s each on 16 vCPUs (AMD EPYC).", "melt and quench of the insulator on the channel with PET-MAD, 10 runs (273 atoms): 573 to 1,420 s each on 16 vCPUs (AMD EPYC, Intel Xeon).", "r²SCAN relaxation of the stack in the DFT code, 10 runs (363 atoms): 571 to 1,676 s each on 16 vCPUs (AMD EPYC, Intel Xeon)."]}